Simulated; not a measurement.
{"formula": "Y6Ge2AsS3", "space_group": "C2/m", "property": "orbital make-up of the electronic states", "method": {"name": "r²SCAN, with Löwdin's projections of the states", "program": "our DFT code", "known_error": "In our tests on 61 crystals, our DFT code and VASP agreed within 0.05 eV on a centre and 1 point on a share nine times in ten, but another choice of orbitals often changes a share by 10 to 60% of itself, and typically moves a centre by 0.1 eV, or by 0.3 for an early metal's d and 0.7 for a metal's p."}, "notes": ["Our DFT code projects the states on free atoms' orbitals, made orthogonal by Löwdin's method, and our own script averages over energy, so counts and shares are approximate.", "A shell's centre is the mean energy of the middle 80% of its filled states, over all its element's atoms, and its marks are the means around their 10% and 90% points. Its count includes its share of the bonds, so a formally empty shell has one too.", "Energies are from the Fermi level, and states are counted down to −17 eV. A shell may have gaps between its marks, so its centre is a mean and needn't be a level. Weight in a distant band can pull a mark far out, and the centre too.", "Densities of states are of both spins, and are converged to about 5%, except beside narrow peaks and in dips. Those at the Fermi level are averaged over about 0.1 eV, so beside a steep edge they take in its tail.", "The rest of the states lies in shells that aren't named, such as most elements' outer s, or in no orbital, as between the atoms. Most metals' empty p shells aren't projected on, so their neighbours' counts and shares take in part of that weight.", "The d shell of Y is wide enough to take in part of the neighbours' states, so its weight in the filled states and at the Fermi level can be too high."], "structure": {"cell": {"a": 17.618, "b": 4.053, "c": 8.08, "beta": 102.98}, "sites": [["Y", "4i", 0.1668, 0, 0.0876], ["Y", "4i", 0.1675, 0, 0.5811], ["Y", "4i", 0.4978, 0, 0.7498], ["Ge", "4i", 0.3337, 0, 0.6675], ["As", "2a", 0, 0, 0], ["S", "2c", 0, 0, 0.5], ["S", "4i", 0.3347, 0, 0.1659]], "relaxed_in": "r²SCAN", "starting_structure": "a calculated one from the Alexandria database"}, "values": {"filled_shells": {"Y 4d": {"electrons_per_atom": 2.0, "centre_eV": null, "lower_mark_eV": null, "upper_mark_eV": -0.8}, "Ge 4s": {"electrons_per_atom": 1.3, "centre_eV": -8.22, "lower_mark_eV": -8.6, "upper_mark_eV": -7.1}, "Ge 4p": {"electrons_per_atom": 3.2, "centre_eV": -1.73, "lower_mark_eV": -3.2, "upper_mark_eV": -0.9}, "As 4s": {"electrons_per_atom": 1.5, "centre_eV": -11.16, "lower_mark_eV": -11.3, "upper_mark_eV": -10.7}, "As 4p": {"electrons_per_atom": 4.0, "centre_eV": -3.01, "lower_mark_eV": -4.1, "upper_mark_eV": -2.0}, "S 3p": {"electrons_per_atom": 4.7, "centre_eV": -4.84, "lower_mark_eV": -5.6, "upper_mark_eV": -3.7}}, "states_at_the_fermi_level_per_eV_per_atom": 0.17, "mean_states_per_eV_per_atom_in_ranges_from_the_fermi_level": {"−1.5 to 0 eV": 0.32, "−0.3 to 0 eV": 0.16, "0 to 0.3 eV": 0.22, "0 to 1.5 eV": 0.36}, "shares_at_the_fermi_level_percent": {"Y 4d": 76, "Ge 4p": 11, "S 3p": 5, "As 4p": 3, "the rest": 5}, "states_at_the_fermi_level_per_eV_per_atom_of_its_element": {"Y 4d": 0.26, "Ge 4s": 0.001, "Ge 4p": 0.11, "As 4s": 0.001, "As 4p": 0.053, "S 3p": 0.038}}, "ground_state": {"method": "r²SCAN", "program": "our DFT code", "energy_above_hull_meV_per_atom": 16, "magnetic_order": "none"}, "notes_on_the_results": {"notes": ["Part of Y 4d lies far down, among the s bands, which pull its lower mark down to −9.2 eV, and can pull its centre too, which comes out at −3.26 eV, so neither is given as a value.", "Within 1.5 eV of the Fermi level the density of states, per eV and atom and averaged over about 0.1 eV, is highest (0.71) at the lower end of that range. Within 1.5 eV of the Fermi level it is lowest (0.12) at −0.45 eV."]}, "run_times": {"this_property": ["Our DFT code, r²SCAN single point with density of states (12 atoms, 405 k-points, 2,601-point k-mesh for the density of states): 82 s on 16 vCPUs (AMD EPYC)."]}}